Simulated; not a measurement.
{"formula": "Y3CuGeS7", "space_group": "P6_3", "property": "point defect", "of": {"defect": "Cu vacancy"}, "method": {"name": "DD-RSH-CAM supercell at one k-point, with the atoms held where r²SCAN left them after a search in PBEsol, and corrected for its size", "program": "VASP 6.6.1, with our DFT code for the band gap and the permittivities, and pydefect 0.10.1 for the correction"}, "notes": ["Charges from +1 to −1 were calculated, in a supercell of 48 atoms whose images lie 9.8 Å apart. There, at one mean-value k-point, away from Γ, VASP relaxed nine defect structures with PBEsol, and then, with r²SCAN, the best at each charge that the defect held. A relaxation stops, often at its first step in the second functional, once it is predicted to gain under 4 meV more in the first or 8 meV in the second, and that gain is counted. One that runs out of steps may have up to 50 meV left. The size correction (after Kumagai and Oba) uses a static permittivity of 14.6 to 16.4 by axis.", "The remaining notes are on the crystal's structure and ground state.", "r²SCAN puts Cu's and Ag's filled d levels too high, so such a compound's gap is typically 0.6 to 1.1 eV too narrow, and can close."], "values": {"host_band_gap_eV": 3.27, "stable_charges": [1, -1], "transition_levels": [{"charges": "+1/-1", "above_valence_band_eV": 0.66, "below_conduction_band_eV": 2.6}]}, "structure": {"cell": {"a": 9.844, "c": 5.855}, "sites": [["Y", "6c", 0.1359, 0.3582, 0], ["Cu", "2a", 0, 0, 0.0673], ["Ge", "2b", "1/3", "2/3", 0.4185], ["S", "2b", "1/3", "2/3", 0.7929], ["S", "6c", 0.0987, 0.577, 0.2593], ["S", "6c", 0.1013, 0.2581, 0.5462]], "relaxed_in": "r²SCAN", "starting_structure": "a calculated one from the Materials Project"}, "ground_state": {"method": "r²SCAN", "program": "our DFT code", "energy_above_hull_meV_per_atom": 0, "magnetic_order": "none"}, "notes_on_the_results": {"notes": ["VASP then ran DD-RSH-CAM on three of the defect's structures and on the perfect cell, with the atoms held. Those are the states that were stable in r²SCAN or might become so, and the hybrid hasn't tested any other charge. The valence-band top is the perfect cell's highest level, moved by r²SCAN's step from its k-point to the true top, and the gap of 3.3 eV is DD-RSH-CAM's by our DFT code. DD-RSH-CAM's share of exact exchange falls from 100% at short range to 14% at long range, which is the inverse of the crystal's electronic permittivity, and is half way between at 0.4 Å. In our tests DD-RSH-CAM gives Cu₂O its measured gap, but makes those of CuCl, CuBr and CuI 0.5 to 0.8 eV too wide.", "As the Fermi level rises through the gap, the defect's charge goes from +1 to −1. (+1/−1) lies 0.66 eV above the valence-band top and 2.60 eV below the conduction-band bottom. It takes more than one electron at once (negative U), and there the charge 0 lies 0.20 eV higher.", "Counting from the valence-band top, the study from r²SCAN's energies, in HSE06's gap of 2.9 eV, has (+1/−1) at 0.31 eV. That puts (+1/−1) 2.55 eV below HSE06's conduction-band bottom.", "At a charge of −1, its 3 nearest S (at first 2.22 Å away) move by under 0.05 Å on average. At a charge of +1, its 3 nearest S (at first 2.22 Å away) move by up to 0.2 Å outwards and 0.8 Å inwards, and two S have formed a bond of 2.11 Å."], "on_the_method": {"known_error": "This sort of defect wasn't checked systematically, but donors' levels deeper than 0.1 eV were 0.4 eV from measured ones on average, and anion vacancies' 0.2 eV."}}, "run_times": {"this_property": ["Our DFT code, r²SCAN DFPT permittivity and Born charges with their ground state (24 atoms, 45 k-points, further k-points of its own for the field's response): 34 s on 16 vCPUs (AMD EPYC).", "Our DFT code, RPA@r²SCAN dielectric matrix at one q-point with its ground state (24 atoms, 2 k-points, 2,050 empty bands, 150 eV screening cutoff): 96 s on 16 vCPUs (AMD EPYC).", "Our DFT code, DD-RSH-CAM single point (24 atoms, 36 k-points): 6.7 min on 16 vCPUs (Intel Xeon).", "Our DFT code, DD-RSH-CAM's screened stand-in single point with band energies (24 atoms, 36 k-points, bands at 3 k-points): 5.8 min on 16 vCPUs (AMD EPYC).", "Our DFT code, r²SCAN single point (24 atoms, 36 k-points): 18 s on 4 vCPUs (AMD EPYC).", "Our DFT code, HSE06 single point with band energies (24 atoms, 36 k-points, bands at 3 k-points): 3.8 min on 16 vCPUs (AMD EPYC).", "Our DFT code, r²SCAN single point with band energies (24 atoms, 45 k-points, bands at 4 k-points): 28 s on 4 vCPUs (AMD EPYC).", "Our DFT code, r²SCAN DFPT Γ-point phonons, permittivity and Born charges with their ground state (24 atoms, 45 k-points, further k-points of its own for the field's response): 2.0 min on 16 vCPUs (AMD EPYC).", "pydefect, finite-size charge corrections, 17 runs: 2 to 4 s each on 4 vCPUs, summing to 47 s.", "Its runs, timed or not, include those on the perfect crystal, and the semilocal search for the defect's structures."]}}